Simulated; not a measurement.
{"formula": "C12H10Cl2CuN2O5", "space_group": "P-1", "property": "electric field gradients and quadrupole couplings", "method": {"name": "r²SCAN+rVV10", "program": "dft", "known_error": "In our tests on 74 crystals, none a known magnet or with a U, 83 quadrupole couplings lay typically 10% from the measured ones, but small ones can be far off, and in four salts with nearly degenerate d orbitals Fe's Mössbauer splittings were mostly 1.6 to 3 times too large."}, "notes": ["The gradients are for atoms at rest. Vzz is the tensor's principal value of largest size. A coupling is the size of eQVzz/h, for the isotope's tabulated quadrupole moment Q (Stone, IAEA, INDC(NDS)-0833, 2021). A site's number counts its element's sites in the structure's order.", "The gradients are those of the magnetic state, whose order, uneven filling of the orbitals or slight distortion can give a site a gradient or an asymmetry that the structure's symmetry forbids. Where it makes a site's atoms differ, the largest is given. An NQR line leaves out the hyperfine field of that order, which would split it.", "Our tests had no ²H, and no ¹⁴N in a molecule. Where water or a CH₃, NH₃ or NH₄ group turns, a measured coupling is an average, and can be far smaller.", "The remaining notes are on the crystal's structure and ground state.", "r²SCAN binds monovalent Cu in halides too weakly against divalent Cu and the metal, by 0.3 to 0.5 eV for each Cu atom in our tests against measurement. So it makes the real CuCl, CuBr and CuI unstable, and halides with less Cu too stable.", "Without a U, the gap in r²SCAN+rVV10 of a compound with moments on an open d shell can be several times too narrow.", "r²SCAN+rVV10 can choose the wrong magnetic order, or give one to a crystal that really has none."], "caution": "Some of these results are doubtful; see the notes after them.", "structure": {"cell": {"a": 7.117, "b": 9.162, "c": 11.5, "alpha": 109.61, "beta": 97, "gamma": 107.5}, "sites": [["N", "2i", 0.0823, 0.3449, 0.3839], ["N", "2i", 0.1602, 0.6094, 0.3336], ["H", "2i", 0.1297, 0.0362, 0.6175], ["H", "2i", 0.1544, 0.2396, 0.5061], ["H", "2i", 0.1475, 0.8922, 0.2124], ["H", "2i", 0.1875, 0.1861, 0.0523], ["H", "2i", 0.2351, 0.6235, 0.9244], ["H", "2i", 0.2954, 0.8364, 0.8843], ["H", "2i", 0.3359, 0.8568, 0.3921], ["H", "2i", 0.3456, 0.0548, 0.1192], ["H", "2i", 0.3816, 0.2305, 0.2209], ["H", "2i", 0.4756, 0.6591, 0.1385], ["Cu", "2i", 0.3075, 0.5701, 0.4739], ["C", "2i", 0.0033, 0.4759, 0.2481], ["C", "2i", 0.0395, 0.6737, 0.724], ["C", "2i", 0.0512, 0.2164, 0.4191], ["C", "2i", 0.0566, 0.3653, 0.8704], ["C", "2i", 0.1043, 0.9359, 0.6504], ["C", "2i", 0.109, 0.5157, 0.8558], ["C", "2i", 0.1041, 0.7724, 0.2195], ["C", "2i", 0.172, 0.3504, 0.9807], ["C", "2i", 0.1974, 0.8229, 0.7987], ["C", "2i", 0.2092, 0.7541, 0.3199], ["C", "2i", 0.2315, 0.955, 0.7605], ["C", "2i", 0.4102, 0.1109, 0.8358], ["O", "2i", 0.1024, 0.2009, 0.98], ["O", "2i", 0.2833, 0.1377, 0.1464], ["O", "2i", 0.3155, 0.4663, 0.0627], ["O", "2i", 0.4061, 0.2372, 0.8071], ["O", "2i", 0.4534, 0.8821, 0.084], ["Cl", "2i", 0.4192, 0.5156, 0.6443], ["Cl", "2i", 0.4836, 0.1625, 0.4251]], "relaxed_in": "r²SCAN+rVV10", "starting_structure": "a measured one from the Crystallography Open Database"}, "values": {"sites": {"N1": {"Vzz_1e21_V_per_m2": -5.72, "asymmetry": 0.07, "isotope": "14N", "quadrupole_coupling_size_MHz": 2.83, "highest_NQR_line_MHz": 2.17}, "N2": {"Vzz_1e21_V_per_m2": -5.78, "asymmetry": 0.15, "isotope": "14N", "quadrupole_coupling_size_MHz": 2.86, "highest_NQR_line_MHz": 2.25}, "H1": {"Vzz_1e21_V_per_m2": 2.89, "asymmetry": 0.06, "isotope": "2H", "quadrupole_coupling_size_MHz": 0.2, "highest_NQR_line_MHz": 0.153}, "H2": {"Vzz_1e21_V_per_m2": 2.75, "asymmetry": 0.08, "isotope": "2H", "quadrupole_coupling_size_MHz": 0.19, "highest_NQR_line_MHz": 0.147}, "H3": {"Vzz_1e21_V_per_m2": 2.78, "asymmetry": 0.03, "isotope": "2H", "quadrupole_coupling_size_MHz": 0.192, "highest_NQR_line_MHz": 0.146}, "H4": {"Vzz_1e21_V_per_m2": 1.67, "asymmetry": 0.13, "isotope": "2H", "quadrupole_coupling_size_MHz": 0.116, "highest_NQR_line_MHz": 0.091}, "H5": {"Vzz_1e21_V_per_m2": 2.73, "asymmetry": 0.07, "isotope": "2H", "quadrupole_coupling_size_MHz": 0.189, "highest_NQR_line_MHz": 0.145}, "H6": {"Vzz_1e21_V_per_m2": 2.77, "asymmetry": 0.06, "isotope": "2H", "quadrupole_coupling_size_MHz": 0.191, "highest_NQR_line_MHz": 0.146}, "H7": {"Vzz_1e21_V_per_m2": 2.67, "asymmetry": 0.05, "isotope": "2H", "quadrupole_coupling_size_MHz": 0.184, "highest_NQR_line_MHz": 0.141}, "H8": {"Vzz_1e21_V_per_m2": 3.75, "asymmetry": 0.12, "isotope": "2H", "quadrupole_coupling_size_MHz": 0.259, "highest_NQR_line_MHz": 0.202}, "H9": {"Vzz_1e21_V_per_m2": 3.68, "asymmetry": 0.14, "isotope": "2H", "quadrupole_coupling_size_MHz": 0.254, "highest_NQR_line_MHz": 0.199}, "H10": {"Vzz_1e21_V_per_m2": 2.82, "asymmetry": 0.1, "isotope": "2H", "quadrupole_coupling_size_MHz": 0.195, "highest_NQR_line_MHz": 0.151}, "Cu": {"Vzz_1e21_V_per_m2": -9.06, "asymmetry": 0.02, "Vzz_axis": "at 85° to its shortest bond (to N)", "isotope": "63Cu", "quadrupole_coupling_size_MHz": 48.2, "highest_NQR_line_MHz": 24.1}, "C1": {"Vzz_1e21_V_per_m2": 2.23, "asymmetry": 0.96}, "C2": {"Vzz_1e21_V_per_m2": -2.31, "asymmetry": 0.98}, "C3": {"Vzz_1e21_V_per_m2": 3.42, "asymmetry": 0.92}, "C4": {"Vzz_1e21_V_per_m2": 3.08, "asymmetry": 0.46}, "C5": {"Vzz_1e21_V_per_m2": 3.12, "asymmetry": 0.06}, "C6": {"Vzz_1e21_V_per_m2": 3.25, "asymmetry": 0.21}, "C7": {"Vzz_1e21_V_per_m2": 3.61, "asymmetry": 0.18}, "C8": {"Vzz_1e21_V_per_m2": 3.6, "asymmetry": 0.63}, "C9": {"Vzz_1e21_V_per_m2": 3.2, "asymmetry": 0.17}, "C10": {"Vzz_1e21_V_per_m2": 3.59, "asymmetry": 0.96}, "C11": {"Vzz_1e21_V_per_m2": 3.05, "asymmetry": 0.49}, "C12": {"Vzz_1e21_V_per_m2": 3.64, "asymmetry": 0.76}, "O1": {"Vzz_1e21_V_per_m2": 12.1, "asymmetry": 0.16, "isotope": "17O", "quadrupole_coupling_size_MHz": 7.48, "highest_NQR_line_MHz": 2.23}, "O2": {"Vzz_1e21_V_per_m2": -14.3, "asymmetry": 0.73, "isotope": "17O", "quadrupole_coupling_size_MHz": 8.87, "highest_NQR_line_MHz": 2.45}, "O3": {"Vzz_1e21_V_per_m2": -14.6, "asymmetry": 0.27, "isotope": "17O", "quadrupole_coupling_size_MHz": 9.02, "highest_NQR_line_MHz": 2.67}, "O4": {"Vzz_1e21_V_per_m2": 12.7, "asymmetry": 0.15, "isotope": "17O", "quadrupole_coupling_size_MHz": 7.87, "highest_NQR_line_MHz": 2.35}, "O5": {"Vzz_1e21_V_per_m2": -14.4, "asymmetry": 0.16, "isotope": "17O", "quadrupole_coupling_size_MHz": 8.94, "highest_NQR_line_MHz": 2.67}, "Cl1": {"Vzz_1e21_V_per_m2": 10.2, "asymmetry": 0.54, "isotope": "35Cl", "quadrupole_coupling_size_MHz": 20.2, "highest_NQR_line_MHz": 10.6}, "Cl2": {"Vzz_1e21_V_per_m2": 14.6, "asymmetry": 0.16, "isotope": "35Cl", "quadrupole_coupling_size_MHz": 28.8, "highest_NQR_line_MHz": 14.5}}}, "ground_state": {"method": "r²SCAN+rVV10", "program": "dft", "energy_above_hull_meV_per_atom": 180, "magnetic_order": "ferromagnetic", "kind_of_order_is_decided_in_this_method": false}, "notes_on_the_results": {"notes": ["By Löwdin's projections, Cu's d orbitals hold 9.37 electrons, and dxy + dx²−y² − (dxz + dyz)/2 − dz² is −0.51, with z along the axis of Vzz. These counts move charge from anions to cations, so they compare only between sites with like neighbours, and to about 0.03 electron. A positive imbalance makes Vzz more positive, but uneven p orbitals, which aren't counted, often outweigh it.", "Where the asymmetry is near 1, Vzz's sign and axis say little.", "The remaining notes are on the crystal's structure and ground state.", "Its volume ends 5% smaller than in the measured structure from which it began. The calculation leaves out thermal and zero-point expansion.", "The magnetic order is undecided, since the lowest states are too close to rank with confidence.", "The gap depends on the order: in r²SCAN+rVV10 and on the same k-points, another state, with opposed spins and no net moment, has a gap that is 0.07 eV wider."]}, "run_times": {"this_property": ["r²SCAN+rVV10 single point with electric field gradients (64 atoms, 72 k-points, spin-polarised): 2.4 min on 16 vCPUs (Intel Xeon).", "r²SCAN+rVV10 single point (64 atoms, 72 k-points, spin-polarised): 3.7 min on 16 vCPUs (Intel Xeon).", "Together these used 97 vCPU-minutes."]}}